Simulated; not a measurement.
{"material": "amorphous P₁₁Se₈₉", "nominal_atomic_percent": {"P": 11.0, "Se": 89.0}, "how_its_cells_were_made": "A learned potential (a NEP) cooled 6 melts of about 100 atoms (starting temperature 1200 K) at 0.7 K/ps, under 0.3 GPa, and another, PET-MAD, annealed them. VASP, in r²SCAN+rVV10 without spin, then relaxed each glass's atoms and volume at 0 K. The melts were cooled under a load, which was chosen to bring six trial glasses near their measured densities. So fast a quench leaves more disorder than a real glass has, and the composition may really crystallise or unmix.", "cell": "Number 4 of 6. One cell's values scatter about the glass's.", "atoms_in_the_cell": {"P": 10, "Se": 87}, "structure": {"method": "A learned potential's quench, last relaxed in r²SCAN+rVV10 by our DFT code.", "cubic_cell_side_angstrom": 14.461, "positions_angstrom": {"P": [[5.87, 0.41, 7.31], [6.45, 9.03, 9.04], [4.42, 6.41, 9.3], [7.79, 13.75, 2.79], [3.23, 2.17, 7.19], [13.83, 13.2, 2.74], [13.56, 2.89, 0.73], [7.59, 13.48, 10.4], [0.9, 5.32, 2.07], [1.82, 10.87, 4.07]], "Se": [[12.18, 9.31, 6.58], [13.98, 8.41, 2.42], [12.71, 8.34, 0.43], [2.28, 5.74, 9.82], [10.64, 8.47, 3.01], [1.07, 1.58, 7.49], [9.7, 0.51, 3.01], [8.36, 6.13, 8.62], [8.87, 10.59, 12.09], [7.16, 7.72, 7.31], [8.26, 8.03, 0.26], [4.18, 13.55, 0.19], [7.12, 0.17, 12.29], [12.02, 10.58, 0.22], [0.3, 5.37, 5.64], [3.03, 4.26, 6.83], [5.72, 8.49, 12.23], [0.59, 4.41, 14.41], [4.69, 1.67, 8.86], [1.49, 7.47, 1.57], [0.49, 8.66, 11.33], [6.89, 2.0, 5.95], [5.65, 6.34, 11.24], [0.89, 8.27, 7.95], [11.27, 7.59, 11.99], [0.43, 1.99, 2.38], [10.5, 2.33, 11.3], [8.01, 3.79, 0.12], [6.23, 7.44, 1.24], [1.31, 13.08, 4.05], [4.76, 9.39, 5.3], [6.37, 11.13, 8.09], [9.07, 5.75, 4.92], [13.66, 11.69, 13.48], [10.64, 6.63, 8.46], [3.41, 11.29, 5.7], [10.74, 1.74, 6.13], [10.45, 12.46, 6.88], [4.04, 0.79, 5.65], [13.34, 13.52, 10.55], [13.54, 1.29, 13.52], [9.52, 12.34, 10.59], [12.36, 11.85, 3.76], [7.53, 13.09, 14.0], [9.9, 13.1, 14.26], [10.78, 10.38, 8.08], [13.3, 0.8, 3.61], [9.18, 9.7, 1.65], [4.53, 2.45, 14.02], [1.21, 13.71, 7.69], [3.09, 10.47, 2.11], [11.7, 0.96, 8.15], [13.02, 7.73, 10.35], [8.05, 11.05, 4.95], [1.59, 7.31, 5.9], [3.07, 4.58, 2.12], [0.04, 2.41, 11.69], [1.75, 6.76, 11.9], [12.89, 11.35, 11.23], [5.72, 4.28, 0.41], [11.64, 5.04, 7.04], [12.53, 12.82, 5.99], [11.7, 3.61, 1.38], [4.17, 8.64, 8.89], [2.41, 12.12, 0.61], [8.74, 5.07, 12.78], [4.61, 8.51, 14.24], [4.29, 0.21, 2.32], [3.95, 6.26, 3.6], [8.86, 2.94, 6.85], [11.91, 2.88, 9.51], [6.33, 10.05, 3.7], [3.68, 3.57, 12.07], [1.18, 13.39, 10.0], [8.02, 0.56, 8.95], [6.44, 1.1, 2.38], [14.29, 10.21, 7.17], [8.53, 3.58, 10.98], [9.37, 8.1, 4.95], [5.75, 12.21, 10.1], [12.55, 5.94, 5.03], [7.47, 13.36, 5.01], [5.44, 4.93, 4.79], [2.3, 1.83, 11.35], [10.38, 0.72, 0.71], [9.38, 8.58, 11.0], [7.43, 5.06, 3.44]]}}, "density": {"method": "The volume that VASP's r²SCAN+rVV10 gave after the learned potential's quench.", "known_error": "It was about 4% under the measured density in 32 chalcogenide glasses and films.", "g_per_cm3": 3.94}, "thermal_conductivity": {"method": "Calculated by the harmonic theory of Allen and Feldman, in r²SCAN+rVV10 without spin, by our plane-wave PAW DFT code. That relaxed the cell's atoms again at its volume, to 0.003 eV/Å, and found its force constants by perturbation theory, at 300 eV and Γ. They were interpolated to 4×4×4 wavevectors, with the long-ranged forces of the Born charges. A mode's diffusivity sums its couplings to the others by the heat flux, and we gave that sum's delta function a Gaussian's standard deviation of 0.38 meV, which is four spacings of the lower half of the modes. The modes have Bose–Einstein statistics, and the structure is frozen at every temperature. Anharmonicity, the long free paths of sound waves, any electrons' heat and a film's interfaces are left out.", "known_error": "It usually reads low, and it failed its check on changes. For about 35 chalcogenide glasses and films at room temperature, it gave a median of about 0.75 of the measured value, and 0.6 to 1.15 for eight in ten. Most bulk selenides read about 0.7, as did Ge₂Sb₂Te₅, the best-measured film, while one laboratory's films and two Te-rich glasses mostly read high. It followed the changes among bulk Ge–Ga–Se glasses, but among like tellurides it did worse than assuming none. Other temperatures are unchecked, and many such glasses soften or crystallise below 600 K.", "at_300_k_w_per_m_k": 0.135, "along_x_y_and_z_at_300_k_w_per_m_k": [0.16, 0.123, 0.121], "by_temperature_w_per_m_k": {"100 K": 0.125, "150 K": 0.131, "200 K": 0.133, "250 K": 0.134, "300 K": 0.135, "400 K": 0.136, "500 K": 0.136, "600 K": 0.136}}, "dielectric_response": {"method": "Perturbation theory in r²SCAN+rVV10 by our DFT code, on one shifted k-point, with the ions' part from the harmonic modes at Γ. One soft mode can dominate that part in a cell.", "known_error": "These weren't checked against measurements, and defect levels in a quenched cell's gap can inflate them. In 99 chalcogenide cells the electronic constant was a median 6% above that of a method in VASP, and the static one 9%.", "electronic_dielectric_constant": 6.86, "static_dielectric_constant": 8.37, "mean_born_charges_e": {"P": 1.62, "Se": -0.19}}, "run_times": ["r²SCAN+rVV10 relaxation, perturbation theory with a field and Allen–Feldman sums in our DFT code (97 atoms): 1,111 s on 16 vCPUs (AMD EPYC)."]}